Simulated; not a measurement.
{"formula": "TbMnSi", "space_group": "P4/nmm", "property": "Bader charges", "method": {"name": "r²SCAN, with Bader's analysis of the density", "program": "our DFT code", "known_error": "In our tests on ten compounds of lanthanides with 4f in the core, our DFT code's charge on the lanthanide was 0.03 to 0.08 e higher than VASP's, and no other element's differed by more."}, "notes": ["A Bader charge is not an oxidation state: in a salt it's usually smaller, and in an alloy it also counts how the atoms share the space.", "Our own script averages the atoms' charges, and gives any maximum of the density on a bond between two like atoms of a non-metal or metalloid to those atoms.", "Electrons between the atoms, as in an electride, count as an atom's unless the density has a maximum there.", "The remaining notes are on the crystal's structure and ground state.", "Tb is calculated as trivalent, with its 4f electrons held in the core, so their moment and levels are left out. Its PAW file is pslibrary's, regenerated with an added f projector that was set by agreement with VASP.", "r²SCAN can give a metal moments that are too large, or that the real one lacks, and can choose the wrong order.", "r²SCAN's large moments on Mn made several metals' volumes over 5% too large in our tests."], "values": {"mean_charges_e": {"Tb": 1.34, "Mn": 0.32, "Si": -1.67}, "mean_basin_volumes_Å3": {"Tb": 19.1, "Mn": 13.9, "Si": 25.2}}, "structure": {"origin_choice": 2, "cell": {"a": 4.027, "c": 7.17}, "sites": [["Tb", "2c", 0.25, 0.25, 0.3464], ["Mn", "2a", 0.75, 0.25, 0], ["Si", "2c", 0.25, 0.25, 0.7804]], "relaxed_in": "r²SCAN", "starting_structure": "a measured one from the Crystallography Open Database"}, "ground_state": {"method": "r²SCAN", "program": "our DFT code", "energy_above_hull_meV_per_atom": 0, "magnetic_order_without_4f_moments": "antiferromagnetic"}, "run_times": {"this_property": ["Our DFT code, r²SCAN single point with Bader charges (6 atoms, 784 k-points, spin-polarised): 42 s on 4 vCPUs (AMD EPYC)."]}}